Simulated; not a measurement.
{"formula": "RbNaSeO4", "space_group": "P6_3", "property": "effective masses", "method": {"name": "r²SCAN without spin–orbit coupling or phonons, as the bare bands' conductivity masses, averaged over each edge's carriers at 300 K", "program": "The DFT code and BoltzTraP2 26.3.1", "known_error": "We have no test on bands as narrow as its holes', whose masses depend strongly on the functional, and whose real carriers often hop as small polarons, while in our tests the electrons' masses of 12 semiconductors were 8% off HSE06's."}, "notes": ["A carrier's mass is the harmonic mean over directions.", "The distance to the next band is the least at one k-point, among the states within 0.1 eV of the edge.", "The remaining notes are on the crystal's structure and ground state.", "The gap in r²SCAN is typically 20 to 30% too narrow, by our tests."], "values": {"electron_mass_mₑ": 0.56, "electron_masses_by_direction_mₑ": {"in the ab plane": 0.55, "along c": 0.59}, "electron_density_of_states_mass_mₑ": 0.56, "effective_density_of_conduction_states_at_300_K_per_cm3": 1e+19, "conduction_bottom_at": "Γ", "distance_to_the_next_conduction_band_eV": 1.12, "hole_mass_mₑ": 12, "hole_masses_by_direction_mₑ": {"in the ab plane": 27, "along c": 5.5}, "hole_density_of_states_mass_mₑ": 22, "effective_density_of_valence_states_at_300_K_per_cm3": 2.5e+21, "valence_top_at": "A", "distance_to_the_next_valence_band_eV": 0.0}, "structure": {"cell": {"a": 5.657, "c": 9.522}, "sites": [["Rb", "2a", 0, 0, 0], ["Na", "2b", "1/3", "2/3", 0.201], ["Se", "2b", "1/3", "2/3", 0.7982], ["O", "2b", "1/3", "2/3", 0.9708], ["O", "6c", 0.081, 0.709, 0.7429]], "relaxed_in": "r²SCAN", "starting_structure": "a calculated one, made by putting other elements into a structure from the Materials Project or the Crystallography Open Database and relaxing it with the learned potential PET-OMat"}, "ground_state": {"method": "r²SCAN", "program": "dft", "energy_above_hull_meV_per_atom": 27, "magnetic_order": "none"}, "notes_on_the_results": {"notes": ["Two bands meet at the valence top, to within 5 meV."]}, "run_times": {"this_property": ["r²SCAN single point with band energies, 2 runs (14 atoms, 48 k-points): 7 s (bands at 1 k-point) and 32 s (bands at 36 k-points) on 4 vCPUs (Intel Xeon).", "r²SCAN single point with band energies, 4 runs (14 atoms, 48 k-points): from 16 s (bands at 136 k-points) to 35 s (bands at 320 k-points) on 16 vCPUs (Intel Xeon), summing to 96 s.", "BoltzTraP2, band interpolation and Boltzmann transport (14 atoms, 7 bands, 285 irreducible k-points): 8 s on 4 vCPUs (Intel Xeon).", "Together these used 29 vCPU-minutes."]}}